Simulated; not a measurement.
{"formula": "La7Mo7O30", "space_group": "R-3", "property": "vacancy", "of": {"defect": "La vacancy", "charge": 0}, "method": {"name": "r²SCAN+U (U = 2.7 eV on Mo) supercell, relaxed in a fixed cell", "program": "dft"}, "notes": ["Those differ slightly, which adds to the error of any difference between the runs, and can by itself fail a check.", "Only the neutral defect was calculated, though in a crystal with a gap a charged one may cost less.", "An element's sites are numbered in the order in which the structure lists them.", "The remaining notes are on the crystal's structure and ground state.", "The gap in r²SCAN+U may be too narrow, but a U on Mo or W can also open a gap in a crystal that is really a metal.", "r²SCAN+U can choose the wrong magnetic order, or give one to a crystal that really has none."], "caution": "The crystal's structure or ground state is in some doubt; see the notes after the results.", "structure": {"cell": {"a": 17.081, "c": 6.873}, "sites": [["La", "3a", 0, 0, 0], ["La", "18f", 0.0137, 0.2168, 0.3295], ["Mo", "3b", 0, 0, 0.5], ["Mo", "18f", 0.0088, 0.1965, 0.8292], ["O", "18f", 0.0373, 0.9279, 0.3048], ["O", "18f", 0.0421, 0.4224, 0.6622], ["O", "18f", 0.0522, 0.5936, 0.9737], ["O", "18f", 0.0557, 0.8831, 0.9595], ["O", "18f", 0.0952, 0.2391, 0.6397]], "relaxed_in": "r²SCAN+U (U = 2.7 eV on Mo)", "starting_structure": "a calculated one from the Materials Project"}, "values": {"formation_energy_with_its_atom_put_in_its_element_eV": null, "element_as": null, "change_of_net_moment_muB": null}, "ground_state": {"method": "r²SCAN+U", "program": "dft", "energy_above_hull_meV_per_atom": 1, "magnetic_order": "ferromagnetic", "kind_of_order_is_decided_in_this_method": false}, "notes_on_the_results": {"notes": ["Its energy isn't settled. It changes the moments of atoms over 5.0 Å away by up to 0.6 μB, so the supercell has left the crystal's magnetic state. It changes how the orbitals are filled over 5.0 Å away, so the supercell has left the crystal's state. In a supercell of 88 atoms that repeats every 10.9 Å, the calculation gave 7.84 eV for the vacancy on La2, against double hcp La (space group P6_3/mmc). The cell's net moment changed by −3.00 μB. A lone vacancy's energy in this crystal may be very different, so nothing here counts as a value. A learned potential (PET-OMat) gave DFT its first guess. Eight further starting structures for DFT had a new bond between two of the vacancy's anions. Those gave no clearly lower form.", "The remaining notes are on the crystal's structure and ground state.", "The magnetic order is undecided, since the lowest states are too close to rank with confidence.", "The gap depends on the order: in r²SCAN+U and on the same k-points, another state, with opposed spins and no net moment, has a gap that is 0.07 eV wider."]}, "run_times": {"this_property": ["The learned potential PET-OMat, relaxations of a supercell with a vacancy (87 atoms, 2 defect positions): 4.3 min on 16 vCPUs (AMD EPYC).", "r²SCAN+U relaxation in a fixed cell, 14 runs (2×2×2 k-mesh, spin-polarised): from 3.3 min (87 atoms, 8 steps) to 8.9 min (87 atoms, 16 steps) on 16 vCPUs (AMD EPYC), summing to 81 min.", "r²SCAN+U single point, 14 runs (spin-polarised): from 16 s (44 atoms, 16 k-points) to 4.1 min (87 atoms, 2×2×2 k-mesh) on 16 vCPUs (AMD EPYC), summing to 29 min.", "r²SCAN+U relaxation in a fixed cell, 2 runs (87 atoms, 2×2×2 k-mesh, spin-polarised): 9.1 min (9 steps) and 15 min (14 steps) on 16 vCPUs (AMD EPYC).", "r²SCAN+U single point, 7 runs (87 atoms, 2×2×2 k-mesh, spin-polarised): 1.7 to 7.3 min each on 16 vCPUs (AMD EPYC), summing to 27 min.", "Together these used 44 vCPU-hours.", "Its runs, timed or not, include those on the perfect crystal, but not any shared ones behind its element's energy."]}}